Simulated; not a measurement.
{"formula": "Mn2FeRu", "space_group": "F-43m", "property": "plasma frequency and Fermi velocity", "method": {"name": "r²SCAN", "program": "The DFT code and BoltzTraP2 26.3.1", "known_error": "In our tests on 28 metals, its plasma frequencies missed the measured ones by 13% in the median and were mostly too high, most of all in the magnets Fe and FeSn, at 1.7 and 2.6 times the measured."}, "notes": ["BoltzTraP2 interpolated the bands from 213 irreducible k-points. The sums over the Fermi surface are at 300 K, without spin–orbit coupling, averaged over magnetic domains. The plasma frequency is Drude's, unscreened. All electrons are taken to have one mean free path λ, which isn't calculated. Correlations that make electrons heavier are left out.", "These are the figures of the magnetic order that is given, and can change much with that order.", "The remaining notes are on the crystal's structure and ground state.", "r²SCAN puts the magnetic metals Cr, Fe and Co too low in energy beside many of their compounds, so one that has been made can seem unstable, most of all where that element is among its competing phases.", "r²SCAN can give a metal moments that are too large, or that the real one lacks, and can choose the wrong order.", "r²SCAN's large moments on Mn made several metals' volumes over 5% too large in our tests."], "caution": "The crystal's structure or ground state is in some doubt; see the notes after the results.", "values": {"plasma_frequency_eV": 2.48, "rms_fermi_velocity_1e5_m_per_s": 1.81, "resistivity_times_mean_free_path_1e-16_ohm_m2": 17.4}, "structure": {"cell": {"a": 6.017}, "sites": [["Mn", "4a", 0, 0, 0], ["Mn", "4c", 0.25, 0.25, 0.25], ["Fe", "4b", 0.5, 0.5, 0.5], ["Ru", "4d", 0.75, 0.75, 0.75]], "relaxed_in": "r²SCAN", "starting_structure": "a calculated one from the Alexandria database"}, "ground_state": {"method": "r²SCAN", "program": "dft", "energy_above_hull_meV_per_atom": 108, "magnetic_order": "antiferromagnetic"}, "notes_on_the_results": {"notes": ["On their own k-mesh, these sums have 0.98 states per eV and atom at the Fermi level.", "The remaining notes are on the crystal's structure and ground state.", "The crystal's relaxation moved far from the starting structure.", "The crystal's relaxation began in space group I-4m2 with 4 atoms in the primitive cell, and ended within 0.03 Å of the higher symmetry of space group F-43m.", "In its magnetic order, a distortion strains the crystal by up to 1.8% and shifts atoms by up to 0.03 Å, which is averaged out in the structure that is given."]}, "run_times": {"this_property": ["r²SCAN single point with band energies, 3 runs (8 atoms, 2,048 k-points, spin-polarised): from 23 s (bands at 98 k-points) to 42 s (bands at 320 k-points) on 16 vCPUs (AMD EPYC), summing to 93 s.", "BoltzTraP2, band interpolation and Boltzmann transport, 2 runs (8 atoms, 10 bands): 6 s (98 irreducible k-points) and 6 s (213 irreducible k-points) on 4 vCPUs (AMD EPYC).", "Together these used 26 vCPU-minutes."]}}